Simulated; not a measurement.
{"formula": "Ba2Pt3O8", "space_group": "R-3m", "property": "relaxed structure and formation energy", "method": {"name": "r²SCAN", "program": "our DFT code", "known_error": "On oxides and halides in our tests, it missed measured formation enthalpies by 0.07 eV per atom and volumes by 1% on average. Its competing phases and elements may have used any of our builds. Put on one zero, their energies agreed within 0.13 meV per atom in nine of ten, but about one magnetic run in fifty ended in another state."}, "notes": ["A learned potential took the relaxation's first steps, and DFT finished it. No distortion of lower symmetry was looked for, except any that an order of spins or orbitals brings, so the crystal may be unstable against one.", "The values with spin–orbit coupling rest on a further run, with no atom moved. All the others leave it out. In our tests on six compounds, our DFT code and VASP differed by 0.01 eV per atom on average in the coupling's effect on the formation energy.", "The hull is built from a list of measured and predicted phases of these elements, in the same method. Most of those were relaxed by a learned potential and then loosely by DFT, which in a few left the potential's cell as it was.", "In our tests the cohesive energies of 22 transition metals missed by 0.4 eV per atom on average, and a compound carries its elements' errors in proportion.", "A label such as O1 counts that element's sites, in the structure's order.", "The formation energy is relative to bcc Ba, fcc Pt and O₂ molecules."], "caution": "Some of these results are doubtful; see the notes after them.", "values": {"formation_energy_eV_per_atom": -1.421, "energy_above_hull_meV_per_atom": 60, "cohesive_energy_eV_per_atom": 4.79, "band_gap_eV": 0.56, "gap_is_direct": false, "least_direct_gap_eV": 0.69, "density_g_per_cm3": 8.1, "volume_Å3_per_atom": 15.58, "magnetic_order": "none", "formation_energy_with_spin_orbit_eV_per_atom": -1.444, "band_gap_with_spin_orbit_eV": 0.64, "least_direct_gap_with_spin_orbit_eV": 0.77, "dimensions_of_bonding": 3, "is_polar": false, "nearest_neighbours_Å": {"Pt–O": 2.03, "Ba–O": 2.51}, "neighbours": {"Ba": "6 O (3 at 2.51 and 3 at 2.76 Å) [distorted BaO₆ trigonal prism]", "Pt": "6 O (4 at 2.03 and 2 at 2.07 Å) [PtO₆ octahedron, angles 77 to 103°]", "O1": "3 Pt at 2.07 Å", "O2": "2 Pt at 2.03 Å (104° apart) and 2 Ba at 2.51 and 2.76 Å"}, "shortest_distances_of_other_pairs_Å": {"Pt–Pt": 3.2, "Ba–Pt": 3.76, "Ba–Ba": 3.78}, "lowest_mixture_of_other_formulas": [{"formula": "BaPtO3", "space_group": "P6_3cm", "share_of_atoms": 0.769, "formation_energy_eV_per_atom": -1.738, "structure_is_by_analogy": true}, {"formula": "PtO2", "space_group": "Pnnm", "share_of_atoms": 0.231, "formation_energy_eV_per_atom": -0.625, "structure_is_from": "the Materials Project"}], "energy_above_that_mixture_meV_per_atom": 60}, "structure": {"cell": {"a": 6.393, "c": 17.169}, "sites": [["Ba", "6c", 0, 0, 0.3576], ["Pt", "9d", 0.5, 0, 0.5], ["O", "6c", 0, 0, 0.112], ["O", "18h", 0.1458, 0.8542, 0.2274]], "relaxed_in": "r²SCAN", "before_relaxation": {"source": "a calculated one, made by putting other elements into a structure from the Materials Project or the Crystallography Open Database and relaxing it with the learned potential PET-OMat", "space_group": "R-3m", "cell": {"a": 6.493, "c": 17.217}, "sites": [["Ba", "6c", 0, 0, 0.3571], ["Pt", "9d", 0.5, 0, 0.5], ["O", "6c", 0, 0, 0.1116], ["O", "18h", 0.1449, 0.8551, 0.2273]]}}, "notes_on_the_results": {"notes": ["With a gap as narrow as this crystal's, r²SCAN can put the wrong valley lowest, as it does in Ge.", "Through its 6 O, Ba shares edges with 3 Ba and 3 Pt, and corners with 6 Pt. Through its 6 O, Pt shares edges with 2 Ba and 4 Pt, and corners with 4 Ba.", "Another structure of this formula, one from Alexandria in space group C2/m, lies 25 meV per atom below the crystal. That structure has a formation energy of −1.445 eV per atom and 15.4 Å³ per atom, and is listed with 13 atoms in its primitive cell. On its own mesh of k-points, that structure's gap is 1.2 eV in r²SCAN.", "The relaxed crystal is itself among the listed phases, one built by analogy with a form of Ca₂Pt₃O₈.", "No moments survive from a start with parallel spins.", "The band gap is indirect, from Γ to a point near k = (0.15, 0.24, 0.02). The least direct gap lies at a point near k = (0.07, 0.07, 0). Here k is in the reciprocal axes of the conventional cell.", "In our tests on compounds of Rh, Ir, Pd, Pt or Au with oxygen or a halogen, so narrow a gap in r²SCAN was typically 45 to 65% narrower than HSE06's, which may itself be too wide."]}, "run_times": {"relaxation_and_ground_state": ["Our DFT code, r²SCAN single point, 3 runs (13 atoms): from 9 s (4×4×4 k-mesh) to 14 s (4×4×4 k-mesh, spin-polarised) on 4 vCPUs (AMD EPYC), summing to 36 s.", "Our DFT code, r²SCAN relaxation (13 atoms, 98 k-points, 5 steps): 17 s on 4 vCPUs (AMD EPYC).", "Our DFT code, r²SCAN single point with band energies (13 atoms, 5×5×5 k-mesh, bands at 102 k-points): 9 s on 16 vCPUs (AMD EPYC).", "Our DFT code, r²SCAN single point with band energies, 2 runs (13 atoms, 5×5×5 k-mesh): 11 s (bands at 8 k-points) and 13 s (bands at 23 k-points) on 4 vCPUs (AMD EPYC).", "Our DFT code, r²SCAN+SOC single point with band energies (13 atoms, 4×4×4 k-mesh, bands at 12 k-points): 11 s on 16 vCPUs (AMD EPYC).", "Together these used 10 vCPU-minutes."]}}